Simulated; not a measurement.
{"material": "amorphous Be₂Y₂O₅ on monolayer WSe₂", "family": "amorphous insulators on monolayer channels", "design": {"channel": "WSe2", "host": "Be", "guest": "Y", "share": 0.5, "nitrogen": 0}, "what": "one cell of amorphous Be₂Y₂O₅", "formula": "Be26Y26O65", "method": "Quenched from the melt with the learned potential PET-MAD, which also gave the vibrations, and relaxed with its cell in r²SCAN (our DFT code). The gap with vibrations is from one snapshot, so its difference from the gap at rest is noisy. A gap is at Γ. It passes over one filled level for every 20 anions, and up to as many empty ones that are spread over fewer than ten atoms. The optical permittivity is from r²SCAN in VASP.", "check_against_measurements": {"summary": "This method failed its check, against 20 barriers for holes by photoemission on MoS₂ and WS₂ of one or more layers. A change of insulator was 1.31 eV off (root mean square), where 0.5 was allowed and predicting no change gives 1.28. The values were 1.0 eV off, and the worst, one each of TiO₂ and ZnO, 2.5 eV. Three changes of channel on silica were 0.95 eV off, against 0.57. Six conduction edges by internal photoemission were from 0.4 eV too low to 1.4 eV too high. These figures are from before hydrogen was tethered to the anions in the melt. The channel's gap, which the barrier for electrons subtracts, is unchecked, as are the density, the permittivity and the bonds.", "properties": {}}, "caveats": ["By our own rule, a cell is partly crystallised if its cations' strongest Bragg peak is over half a perfect crystal's. Glassy ones have 0.15 to 0.4 of it, and some lie between.", "The hybrid's gaps of these glasses can miss those of real films by about 2 eV either way. Silica's is 9.9 eV against a measured 8.9 (Afanas'ev and Stesmans, 2000)."], "quench_ps": 14.4, "partly_crystallised": false, "density_g_cm3": 4.324, "optical_permittivity_zz": 3.52, "gap_ev": {"r2scan": 4.615, "hse06": 5.638, "dielectric_dependent_pbe0": 6.694, "dielectric_dependent_pbe0_with_vibrations": 6.424}, "cations": {"Be": {"anions_around": 3.538, "median_bond_angstrom": 1.597}, "Y": {"anions_around": 6.923, "median_bond_angstrom": 2.326}}, "largest_force_left_ev_angstrom": 0.042, "structure_from_learned_potential": {"lattice_angstrom": [[11.099, 0.0, 0.0], [0.0, 11.099, 0.0], [0.0, 0.0, 11.099]], "sites_fractional": [["Be", 0.2488, 0.8537, 0.4416], ["O", 0.0417, 0.2252, 0.8512], ["Be", 0.7166, 0.4762, 0.9356], ["O", 0.687, 0.1898, 0.7824], ["O", 0.0746, 0.8365, 0.04], ["O", 0.1805, 0.4916, 0.8176], ["O", 0.7161, 0.6247, 0.9724], ["Be", 0.767, 0.6035, 0.5096], ["O", 0.0212, 0.2454, 0.3023], ["Be", 0.6036, 0.692, 0.2661], ["O", 0.8963, 0.4424, 0.2364], ["Y", 0.1335, 0.0025, 0.9521], ["O", 0.9787, 0.9797, 0.2585], ["O", 0.453, 0.1546, 0.5175], ["Y", 0.3402, 0.556, 0.3065], ["O", 0.999, 0.4962, 0.4197], ["O", 0.549, 0.5645, 0.2362], ["O", 0.4877, 0.9559, 0.8074], ["O", 0.4178, 0.2076, 0.8132], ["O", 0.8877, 0.6876, 0.4903], ["O", 0.5776, 0.2045, 0.3304], ["O", 0.2548, 0.905, 0.3076], ["O", 0.2466, 0.7127, 0.4434], ["O", 0.0231, 0.6103, 0.9913], ["O", 0.7412, 0.5079, 0.4011], ["Be", 0.0676, 0.2804, 0.9766], ["Y", 0.2395, 0.2932, 0.7848], ["O", 0.2657, 0.2278, 0.3673], ["Be", 0.3158, 0.5448, 0.7803], ["Be", 0.7157, 0.4166, 0.514], ["Y", 0.5619, 0.9928, 0.4104], ["Y", 0.2606, 0.2751, 0.1695], ["Y", 0.4073, 0.8497, 0.1735], ["O", 0.9764, 0.3075, 0.0698], ["Y", 0.1124, 0.7962, 0.2177], ["O", 0.2321, 0.4783, 0.4968], ["Be", 0.1766, 0.6888, 0.7159], ["Y", 0.5136, 0.5428, 0.0346], ["O", 0.8448, 0.3309, 0.4753], ["O", 0.9082, 0.0617, 0.0427], ["Y", 0.9893, 0.5225, 0.7987], ["Be", 0.9606, 0.6271, 0.3951], ["Be", 0.0665, 0.7371, 0.9498], ["O", 0.1176, 0.7569, 0.8208], ["Y", 0.4727, 0.7105, 0.5511], ["O", 0.3113, 0.6738, 0.6998], ["O", 0.1592, 0.4624, 0.2299], ["O", 0.7431, 0.8577, 0.9892], ["Y", 0.3753, 0.0445, 0.6664], ["O", 0.0906, 0.635, 0.6187], ["Be", 0.0009, 0.0627, 0.1454], ["O", 0.6064, 0.4784, 0.8448], ["O", 0.9013, 0.6969, 0.743], ["Be", 0.8703, 0.4404, 0.3791], ["Be", 0.6684, 0.7501, 0.0392], ["Be", 0.1889, 0.6094, 0.5218], ["Y", 0.7564, 0.96, 0.1544], ["Be", 0.3285, 0.2094, 0.4886], ["Be", 0.5818, 0.2173, 0.483], ["O", 0.7507, 0.9586, 0.3709], ["O", 0.3625, 0.5864, 0.914], ["Y", 0.4816, 0.0865, 0.9609], ["Be", 0.8812, 0.3959, 0.594], ["Be", 0.3574, 0.4731, 0.5621], ["O", 0.2738, 0.6903, 0.1627], ["O", 0.6717, 0.094, 0.014], ["Y", 0.5522, 0.3312, 0.7317], ["O", 0.6788, 0.4112, 0.0669], ["O", 0.4341, 0.1941, 0.1252], ["O", 0.99, 0.6518, 0.2629], ["O", 0.5408, 0.001, 0.2095], ["O", 0.6929, 0.1237, 0.5345], ["O", 0.5092, 0.9081, 0.5796], ["O", 0.5371, 0.7404, 0.7474], ["O", 0.2172, 0.0553, 0.7839], ["O", 0.5191, 0.7488, 0.0352], ["Y", 0.8567, 0.5946, 0.1088], ["Y", 0.7984, 0.2516, 0.008], ["O", 0.3703, 0.445, 0.1353], ["Y", 0.1012, 0.3237, 0.4726], ["Y", 0.6487, 0.3838, 0.2607], ["Y", 0.7938, 0.0001, 0.8647], ["O", 0.981, 0.9432, 0.8259], ["O", 0.2318, 0.9569, 0.5329], ["Y", 0.3939, 0.7837, 0.8752], ["Y", 0.1419, 0.068, 0.3448], ["O", 0.8861, 0.134, 0.6928], ["O", 0.7149, 0.7357, 0.1853], ["O", 0.3745, 0.436, 0.6974], ["O", 0.9834, 0.8535, 0.6133], ["O", 0.6746, 0.6958, 0.5577], ["O", 0.4469, 0.5341, 0.4779], ["O", 0.139, 0.099, 0.1316], ["O", 0.2012, 0.3196, 0.9873], ["O", 0.7152, 0.8956, 0.7165], ["Be", 0.519, 0.1412, 0.217], ["Be", 0.9589, 0.2408, 0.7426], ["O", 0.5151, 0.7797, 0.3414], ["O", 0.0225, 0.1196, 0.4905], ["Y", 0.2112, 0.5224, 0.0301], ["O", 0.7867, 0.4954, 0.621], ["Be", 0.9867, 0.8188, 0.7632], ["O", 0.6046, 0.3434, 0.5386], ["Be", 0.7484, 0.1514, 0.6629], ["Be", 0.9717, 0.7099, 0.6068], ["Y", 0.8515, 0.143, 0.3904], ["Be", 0.0342, 0.4997, 0.2738], ["O", 0.8427, 0.4341, 0.8956], ["O", 0.9905, 0.3574, 0.6655], ["O", 0.2397, 0.2231, 0.5964], ["O", 0.3346, 0.9362, 0.0053], ["Be", 0.9361, 0.3029, 0.2042], ["Y", 0.7044, 0.6493, 0.7632], ["O", 0.7984, 0.2341, 0.2158], ["Y", 0.0699, 0.0259, 0.6529], ["Be", 0.572, 0.8823, 0.716], ["Y", 0.7909, 0.861, 0.5414]]}, "structure_after_r2scan": {"lattice_angstrom": [[11.073, -0.131, 0.056], [-0.131, 11.315, 0.004], [0.056, 0.004, 10.993]], "sites_fractional": [["Be", 0.2322, 0.8407, 0.4347], ["O", 0.0464, 0.2253, 0.8492], ["Be", 0.716, 0.4746, 0.9439], ["O", 0.6902, 0.2069, 0.7908], ["O", 0.0899, 0.8225, 0.0463], ["O", 0.18, 0.4834, 0.8173], ["O", 0.7147, 0.6183, 0.9897], ["Be", 0.7659, 0.599, 0.5184], ["O", 0.0551, 0.3249, 0.2871], ["Be", 0.598, 0.6946, 0.2724], ["O", 0.9022, 0.4662, 0.2242], ["Y", 0.1273, 0.9919, 0.9603], ["O", 0.9383, 0.0566, 0.2489], ["O", 0.4471, 0.1504, 0.5153], ["Y", 0.3517, 0.5638, 0.3066], ["O", 0.0102, 0.525, 0.4095], ["O", 0.5542, 0.5661, 0.2377], ["O", 0.4882, 0.9555, 0.8077], ["O", 0.4207, 0.2076, 0.8099], ["O", 0.883, 0.6817, 0.5002], ["O", 0.586, 0.1983, 0.3322], ["O", 0.2423, 0.8916, 0.2975], ["O", 0.2116, 0.7005, 0.4222], ["O", 0.0301, 0.6079, 0.9893], ["O", 0.745, 0.5093, 0.4011], ["Be", 0.0689, 0.2696, 0.9787], ["Y", 0.2418, 0.2901, 0.7865], ["O", 0.2537, 0.201, 0.365], ["Be", 0.3153, 0.5406, 0.777], ["Be", 0.7181, 0.4181, 0.511], ["Y", 0.5632, 0.9939, 0.4195], ["Y", 0.2752, 0.2616, 0.1711], ["Y", 0.416, 0.8545, 0.172], ["O", 0.972, 0.267, 0.0779], ["Y", 0.1419, 0.7382, 0.215], ["O", 0.2246, 0.4674, 0.4896], ["Be", 0.1788, 0.6823, 0.7056], ["Y", 0.513, 0.549, 0.0374], ["O", 0.863, 0.3417, 0.4682], ["O", 0.9184, 0.0557, 0.0207], ["Y", 0.9884, 0.519, 0.8017], ["Be", 0.9528, 0.6494, 0.3869], ["Be", 0.0773, 0.7315, 0.9474], ["O", 0.1251, 0.7522, 0.8153], ["Y", 0.474, 0.7082, 0.559], ["O", 0.3135, 0.6658, 0.6967], ["O", 0.1523, 0.5383, 0.2173], ["O", 0.7671, 0.844, 0.9948], ["Y", 0.3739, 0.0393, 0.6696], ["O", 0.0849, 0.6229, 0.6194], ["Be", 0.9874, 0.1194, 0.1252], ["O", 0.6105, 0.486, 0.8435], ["O", 0.9026, 0.6944, 0.7495], ["Be", 0.8766, 0.4566, 0.3736], ["Be", 0.6703, 0.7527, 0.0464], ["Be", 0.1448, 0.5843, 0.4926], ["Y", 0.7694, 0.9553, 0.1616], ["Be", 0.318, 0.1917, 0.4869], ["Be", 0.5776, 0.2171, 0.4839], ["O", 0.7516, 0.9588, 0.385], ["O", 0.3673, 0.5801, 0.9092], ["Y", 0.4872, 0.0854, 0.9554], ["Be", 0.8812, 0.3951, 0.5963], ["Be", 0.3468, 0.4745, 0.5605], ["O", 0.3186, 0.6842, 0.1397], ["O", 0.6781, 0.0827, 0.0171], ["Y", 0.5547, 0.3404, 0.7291], ["O", 0.6568, 0.3974, 0.0619], ["O", 0.4441, 0.1829, 0.1279], ["O", 0.9544, 0.7178, 0.2705], ["O", 0.5528, 0.9966, 0.218], ["O", 0.6846, 0.132, 0.545], ["O", 0.5095, 0.9039, 0.5832], ["O", 0.5346, 0.7438, 0.7546], ["O", 0.216, 0.0448, 0.7868], ["O", 0.5275, 0.7563, 0.0263], ["Y", 0.8674, 0.6285, 0.1168], ["Y", 0.7849, 0.253, 0.0047], ["O", 0.3677, 0.436, 0.1489], ["Y", 0.0971, 0.3116, 0.4804], ["Y", 0.6425, 0.3855, 0.2611], ["Y", 0.8051, 0.9903, 0.8687], ["O", 0.9877, 0.9346, 0.8215], ["O", 0.2283, 0.9429, 0.5295], ["Y", 0.3896, 0.7814, 0.881], ["Y", 0.1258, 0.0489, 0.3254], ["O", 0.8841, 0.1293, 0.6961], ["O", 0.703, 0.7515, 0.1938], ["O", 0.3715, 0.4317, 0.6943], ["O", 0.9893, 0.846, 0.611], ["O", 0.6722, 0.6871, 0.5675], ["O", 0.4415, 0.5373, 0.4813], ["O", 0.1379, 0.1071, 0.1296], ["O", 0.1987, 0.3188, 0.996], ["O", 0.7165, 0.8897, 0.7192], ["Be", 0.5317, 0.1325, 0.2181], ["Be", 0.9584, 0.2368, 0.7448], ["O", 0.5015, 0.7692, 0.3478], ["O", 0.0176, 0.1218, 0.4768], ["Y", 0.2167, 0.5144, 0.0252], ["O", 0.7851, 0.4879, 0.6239], ["Be", 0.9951, 0.813, 0.7608], ["O", 0.604, 0.3454, 0.5283], ["Be", 0.7459, 0.155, 0.6726], ["Be", 0.971, 0.7028, 0.6107], ["Y", 0.8355, 0.1505, 0.3944], ["Be", 0.0499, 0.4676, 0.2772], ["O", 0.8432, 0.4283, 0.9076], ["O", 0.9864, 0.3537, 0.6689], ["O", 0.2317, 0.2091, 0.5995], ["O", 0.3416, 0.9396, 0.0085], ["Be", 0.9335, 0.3246, 0.2025], ["Y", 0.7023, 0.6601, 0.7777], ["O", 0.8001, 0.2634, 0.2283], ["Y", 0.0732, 0.0228, 0.648], ["Be", 0.5717, 0.881, 0.7187], ["Y", 0.7944, 0.8511, 0.5444]]}, "run_times": ["r²SCAN and HSE06 on the channel in our DFT code, 2 runs (3 to 12 atoms): 24 to 45 s each on 16 vCPUs (AMD EPYC, Intel Xeon).", "melt, quench and vibrations of the glass with PET-MAD, 6 runs (117 atoms): 1,626 to 2,444 s each on 4 vCPUs (AMD EPYC).", "r²SCAN relaxation of the glass in our DFT code, 6 runs (117 atoms): 111 to 686 s each on 16 vCPUs (AMD EPYC, Intel Xeon).", "levels of the glass in our DFT code, once with HSE06 and twice with dielectric-dependent PBE0, 6 runs (117 atoms): 167 to 436 s each on 16 vCPUs (AMD EPYC, Intel Xeon).", "melt and quench of the film with PET-MAD, 16 runs (147 atoms): 973 to 2,232 s each on 4 vCPUs (AMD EPYC, Intel Xeon).", "relaxation of the sheet on the film with PET-MAD and D3, 16 runs (183 atoms): 476 to 751 s each on 4 vCPUs (AMD EPYC).", "r²SCAN+rVV10 relaxation of the stack in our DFT code, 16 runs (183 atoms): 81 to 248 s each on 16 vCPUs (AMD EPYC, Intel Xeon)."]}